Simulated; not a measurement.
{"formula": "SrCa2AgN", "space_group": "P4/mmm", "property": "optical response and colour of a metal", "method": {"name": "r²SCAN+rVV10", "program": "dft", "known_error": "In our tests on 21 metals, its reflectance near 633 nm missed the measured one by 4 percentage points in the median, but by 19 to 28 in copper, TiN and AuAl₂, and in an earlier test by 38 in VN."}, "notes": ["The spectrum is that of independent particles, without local fields or spin–orbit coupling. The free electrons' damping isn't calculated, but taken as 0.1 eV. The transitions between bands are smeared by 0.1 eV, and their lifetimes, which would smooth peaks and dips, are left out.", "A reflectance is a flat surface's at normal incidence, and the colour is that of its mirror reflection in daylight. They and ε are means over polarisations. The film is free-standing and has that mean ε, and the sunlight is AM1.5G. The sphere is far smaller than the wavelength, and a value for a range is a mean over photon energy. The dip is the lowest clear local minimum from 390 to 750 nm, and its place is only rough.", "r²SCAN+rVV10 puts the filled d bands of Ag too high, so any transitions from them begin too low, in a true metal by some tenths of an eV.", "The lowest plasmon is taken as the first energy at which ε₁ rises through zero with an ε₂ under 2, or under 5 if that zero is sharp. The strongest peak of energy loss can lie far higher."], "values": {"unscreened_plasma_energy_of_free_electrons_eV": 3.48, "least_unscreened_plasma_energy_over_polarisations_eV": 3.43, "polarisation_of_plasmon_and_onset": "none, as they are those of the mean ε", "lowest_plasmon_eV": 6.25, "interband_onset_eV": null, "reflectance_percent": {"450 nm": 34, "550 nm": 21, "633 nm": 18, "650 nm": 17}, "permittivity_at_633_nm": {"ε1": 2.9, "ε2": 3.4}, "dip_in_reflectance": {"wavelength_nm": 690, "reflectance_percent": 15}, "interband_ε2": {"0.5 eV": 29, "0.75 eV": 7.7, "1 eV": 3.9, "1.25 eV": 2.4, "1.5 eV": 2.3, "2 eV": 3.3, "3 eV": 8.8, "5 eV": 3.5}, "colour_CIELAB": {"L*": 54, "a*": -1, "b*": -18, "C*": 18}, "sunlight_absorbed_by_an_opaque_piece_percent": 55, "daylight_through_a_10_nm_film_percent": 63, "width_of_hyperbolic_range_eV": 0.0, "absorption_of_a_small_sphere_in_water_um2_per_um3": {"400 to 700 nm": 16, "700 to 1350 nm": 25}, "mean_interband_ε2_from_800_to_2500_nm": 6.3}, "structure": {"cell": {"a": 4.831, "c": 5.24}, "sites": [["Sr", "1a", 0, 0, 0], ["Ca", "2e", 0, 0.5, 0.5], ["Ag", "1c", 0.5, 0.5, 0], ["N", "1b", 0, 0, 0.5]], "relaxed_in": "r²SCAN+rVV10", "starting_structure": "a calculated one from the Alexandria database"}, "ground_state": {"method": "r²SCAN+rVV10", "program": "dft", "energy_above_hull_meV_per_atom": 92, "magnetic_order": "none"}, "notes_on_the_results": {"notes": ["The free electrons' plasma energy is 3.48 eV (3.4 across c and 3.6 along c). The mean ε₁ first rises through zero at 1.64 eV, but with an ε₂ of 2.7 that is too damped to count as a plasmon. With such a loss a zero counts only if its width is under a fifth of its energy, and this one's width is 0.55 eV. The lowest zero that is sharp, or has little loss, is the plasmon at 6.25 eV. By axis, the lowest plasmons are: 6.29 eV (a zero at 1.66 eV is too damped) across c and 6.18 eV (a zero at 1.61 eV is too damped) along c.", "Up to 8 eV, the mean ε₂ of the transitions between bands has local peaks of 9.1 at 3.1 eV and 3.5 at 5.0 eV. It is already over 1 at 0.3 eV, the lowest energy that is looked at, so no onset is given. A clear window, in which it stays under 1 just above the plasmon, is looked for only where the plasmon lies under 5 eV.", "Between 0.5 and 5 eV, a small sphere of it in water absorbs with its most prominent peak at 3.99 eV, where its cross-section for each volume is 88 μm² per μm³ and ε is −1.2 + 2.9i. The sphere's plasmon needs ε₁ near −3.5 and a small ε₂.", "From 2.97 eV to 3.27 eV, ε₁ is negative for one polarisation and positive for another, and that is the widest of several such stretches. But to count as hyperbolic it has to be larger in size than ε₂ in both, and no such range is 0.05 eV wide. Within that stretch it comes nearest at 3.16 eV, where ε is 1.6 + 10i across c and −0.63 + 7.0i along c."]}, "run_times": {"this_property": ["r²SCAN+rVV10 single point with independent-particle optics (5 atoms, 490 k-points, 245-point k-mesh for the optics, 78 bands, k·p interpolation between the k-points): 66 s on 4 vCPUs (Intel Xeon)."]}}